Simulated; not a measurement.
{"formula": "Ca8Sb4H2O", "space_group": "I4/mmm", "property": "phonon spectrum", "method": {"name": "harmonic phonons by finite displacements in r²SCAN", "program": "Our DFT code for the forces and phonopy 4.13 for the interpolation, with our own scripts for the force constants and sums", "known_error": "In our tests of r²SCAN, 11 of 136 crystals with a measured structure had an imaginary mode, and in 7 crystals whose lowest mode was at 20i to 73i cm⁻¹, VASP's lay within 9 cm⁻¹ of it."}, "notes": ["The force constants are from frozen waves at 4 distinct wavevectors, on a superlattice that is at least 9 Å across.", "The LO–TO splitting is from Born charges and ε∞ found by perturbation theory in our DFT code with r²SCAN.", "The optical frequencies at Γ are without the shift of the longitudinal modes.", "The zone's boundary is listed only where a wave doubles the cell.", "The dispersion's lines are in the reciprocal axes of the conventional cell, and run from Γ up to the wave that doubles the primitive cell. A point with * is interpolated, which is least sure for the lowest branches, and can make a real mode imaginary. At ζ = 0 the longitudinal modes have their shift for that direction. On a superlattice under 10 Å across, a low mode with * can be off by half or more, as one was in our test of HfVGe.", "A negative frequency is an imaginary one.", "Wavevectors q are in the reciprocal axes of the conventional cell.", "The values leave out spin–orbit coupling.", "The remaining notes are on the crystal's structure and ground state.", "With spin–orbit coupling a gap in r²SCAN is usually too narrow, so it needn't be nearer the real one than the gap without."], "caution": "Some of these results are doubtful; see the notes after them.", "structure": {"cell": {"a": 4.64, "c": 33.672}, "sites": [["Ca", "4c", 0, 0.5, 0], ["Ca", "4d", 0, 0.5, 0.25], ["Ca", "4e", 0, 0, 0.0818], ["Ca", "4e", 0, 0, 0.339], ["Sb", "4e", 0, 0, 0.1785], ["Sb", "4e", 0, 0, 0.4325], ["O", "2a", 0, 0, 0], ["H", "4e", 0, 0, 0.2716]], "relaxed_in": "r²SCAN", "starting_structure": "a calculated one, made by putting other elements into a structure from the Materials Project or the Crystallography Open Database and relaxing it with the learned potential PET-OMat"}, "values": {"has_imaginary_modes": true, "most_imaginary_frequency_cm-1": -63, "most_imaginary_at": "q = (1/2, 0, 1/2)", "highest_frequency_cm-1": 1065, "optical_frequencies_at_gamma_cm-1": [43, 43, 51, 58, 58, 81, 81, 96, 101, 121, 122, 122, 125, 133, 133, 133, 133, 142, 142, 151, 151, 151, 151, 156, 157, 167, 169, 218, 224, 224, 241, 251, 251, 312, 361, 361, 714, 714, 726, 726, 1010, 1043], "highest_longitudinal_frequency_at_gamma_cm-1": 1065, "frequencies_at_zone_boundary_cm-1": {"q = (1/2, 0, 1/2)": [-63, 84, 85, 85, 88, 88, 92, 95, 102, 104, 107, 113, 116, 117, 120, 120, 126, 130, 132, 139, 144, 154, 157, 168, 170, 181, 181, 193, 194, 199, 209, 210, 211, 226, 234, 235, 287, 364, 439, 715, 715, 781, 781, 1008, 1008], "q = (0, 0, 1)": [24, 24, 29, 29, 49, 51, 63, 63, 80, 80, 92, 121, 122, 122, 123, 125, 132, 132, 133, 133, 142, 142, 151, 151, 151, 151, 157, 160, 167, 198, 219, 224, 224, 241, 251, 251, 325, 361, 361, 714, 714, 726, 726, 1010, 1065], "q = (1/2, 1/2, 0)": [53, 82, 82, 84, 85, 93, 100, 100, 101, 101, 101, 103, 103, 106, 109, 110, 112, 116, 119, 124, 132, 137, 138, 150, 154, 159, 161, 184, 193, 194, 194, 194, 211, 263, 263, 273, 346, 418, 418, 721, 721, 773, 773, 1005, 1005]}, "dispersion_cm-1": {"(ζ, 0, 0)": {"ζ = 0": [0, 0, 0, 43, 43, 51, 58, 58, 81, 81, 96, 101, 121, 122, 123, 125, 133, 133, 133, 140, 142, 151, 151, 151, 151, 156, 157, 167, 169, 173, 218, 224, 224, 241, 251, 257, 312, 361, 379, 714, 726, 726, 759, 1010, 1043], "ζ = 1/2*": [-63, 84, 86, 86, 88, 88, 92, 95, 102, 103, 109, 110, 117, 118, 120, 120, 126, 127, 135, 139, 143, 156, 157, 165, 172, 181, 181, 192, 195, 199, 209, 210, 211, 226, 234, 235, 287, 364, 439, 715, 715, 781, 781, 1008, 1008], "ζ = 1": [24, 24, 29, 29, 49, 51, 63, 63, 80, 80, 92, 121, 122, 122, 123, 125, 132, 132, 133, 133, 142, 142, 151, 151, 151, 151, 157, 160, 167, 198, 219, 224, 224, 241, 251, 251, 325, 361, 361, 714, 714, 726, 726, 1010, 1065]}, "(ζ, ζ, 0)": {"ζ = 0": [0, 0, 0, 43, 43, 51, 58, 58, 81, 81, 96, 101, 121, 122, 123, 125, 133, 133, 133, 140, 142, 151, 151, 151, 151, 156, 157, 167, 169, 173, 218, 224, 224, 241, 251, 257, 312, 361, 379, 714, 726, 726, 759, 1010, 1043], "ζ = 5/24*": [-46, 52, 57, 69, 70, 83, 85, 90, 91, 98, 103, 109, 110, 116, 116, 125, 126, 132, 136, 140, 145, 148, 151, 156, 161, 163, 179, 180, 184, 190, 213, 217, 221, 229, 241, 270, 284, 379, 411, 718, 729, 743, 784, 1007, 1018], "ζ = 1/4*": [-44, 60, 66, 72, 77, 88, 90, 93, 97, 100, 105, 110, 110, 114, 114, 123, 124, 130, 133, 139, 142, 150, 150, 158, 159, 163, 177, 181, 188, 189, 215, 219, 220, 231, 246, 258, 294, 387, 415, 719, 729, 750, 785, 1006, 1014], "ζ = 1/2": [53, 82, 82, 84, 85, 93, 100, 100, 101, 101, 101, 103, 103, 106, 109, 110, 112, 116, 119, 124, 132, 137, 138, 150, 154, 159, 161, 184, 193, 194, 194, 194, 211, 263, 263, 273, 346, 418, 418, 721, 721, 773, 773, 1005, 1005]}, "(0, 0, ζ)": {"ζ = 0": [0, 0, 0, 43, 43, 58, 58, 76, 81, 81, 96, 115, 121, 122, 122, 125, 133, 133, 133, 133, 142, 142, 151, 151, 151, 151, 157, 160, 169, 198, 218, 224, 224, 241, 251, 251, 325, 361, 361, 714, 714, 726, 726, 1010, 1065], "ζ = 1/2*": [13, 13, 26, 38, 38, 61, 61, 69, 81, 81, 93, 120, 121, 122, 122, 125, 132, 132, 133, 133, 142, 142, 151, 151, 151, 151, 157, 160, 168, 198, 219, 224, 224, 241, 251, 251, 325, 361, 361, 714, 714, 726, 726, 1010, 1065], "ζ = 1": [24, 24, 29, 29, 49, 51, 63, 63, 80, 80, 92, 121, 122, 122, 123, 125, 132, 132, 133, 133, 142, 142, 151, 151, 151, 151, 157, 160, 167, 198, 219, 224, 224, 241, 251, 251, 325, 361, 361, 714, 714, 726, 726, 1010, 1065]}}, "density_of_states": {"bin_width_cm-1": 100, "percent_of_modes": [19, 46, 15, 3, 2, 0, 0, 9, 0, 0, 4], "percent_imaginary": 1.7}, "mean_frequency_cm-1": null, "zero_point_energy_meV_per_atom": null, "vibrational_entropy_J_per_K_mol_atoms": null, "isochoric_heat_capacity_J_per_K_mol_atoms": null}, "ground_state": {"method": "r²SCAN", "program": "our DFT code", "energy_above_hull_meV_per_atom": 14, "magnetic_order": "none"}, "notes_on_the_results": {"notes": ["There are imaginary modes at 1 of the 4 wavevectors that were calculated. The lowest calculated mode is 63i cm⁻¹ at q = (1/2, 0, 1/2). It has 42% of its kinetic energy on O, 37% on Ca and 21% on Sb, and moves the atoms mostly along c. O moves furthest. So the crystal would distort at 0 K, unless zero-point motion prevents it. Heat can make such a structure stable, which harmonic phonons can't show.", "The sums over the modes don't count as values, since they need every mode to be real. With every imaginary mode, which is 1.7% of all, taken as a real one of the same size, the sums over the zone give a mean frequency of 247 cm⁻¹, a zero-point energy of 45.9 meV per atom, and at 298 K an entropy of 31.3 and a heat capacity of 21.4 J/(K·mol of atoms). The lowest gap in the spectrum runs from 346 to 361 cm⁻¹.", "The remaining notes are on the crystal's structure and ground state.", "Without spin–orbit coupling, a narrow gap in r²SCAN of a compound of Sb, Te, Hg or Tl can be too wide as well as too narrow."]}, "run_times": {"this_property": ["Our DFT code, r²SCAN single point (15 atoms, 200 k-points): 30 s on 4 vCPUs (Intel Xeon).", "Our DFT code, r²SCAN single point, 47 runs: from 26 s (15 atoms, 200 k-points) to 2.6 min (30 atoms, 100 k-points) on 16 vCPUs (Intel Xeon), summing to 67 min.", "Our DFT code, r²SCAN DFPT permittivity and Born charges with their ground state (15 atoms, 81 k-points, 392-point k-mesh for the density and further k-points of its own for the field's response): 1.9 min on 16 vCPUs (Intel Xeon).", "phonopy, phonon spectrum and thermal properties from given force constants (15 atoms): 3 s on 4 vCPUs (AMD EPYC).", "phonopy, phonon density of states from given force constants (15 atoms): 2 s on 4 vCPUs (AMD EPYC).", "phonopy, phonon dispersion from given force constants (15 atoms): 2 s on 4 vCPUs (AMD EPYC).", "Together these used 18 vCPU-hours."]}}